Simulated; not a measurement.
{"formula": "CoF3", "space_group": "C2/c", "property": "electronic permittivity and Born charges", "method": {"name": "HSE06 perturbation theory, with the ions held, on the structure from r²SCAN+U (U = 2.3 eV on Co), in its magnetic order and averaged over that order's domains", "program": "dft", "known_error": "In our tests of HSE06 on 15 magnetic insulators, beside four in which it gave no value or didn't finish, the electronic permittivity was typically 6% from the measured one, and no crystal's mean error was much over 10%, except in two compounds of Eu, whose values were 20 and 51% too high."}, "notes": ["The indices and the reflectance, at normal incidence, hold well below the gap and above the vibrations, and the polarisability is by Clausius and Mossotti's relation. A single permittivity is a mean over directions, and the single index and the reflectance follow from the mean electronic permittivity. The principal indices are listed lowest first, and the birefringence is their spread.", "Tensors have x along a and y in the plane of a and b, and a Born tensor is that of the atom at its site's listed position, with a row for each direction of the field. An element's sites are numbered in the structure's order.", "The structure's stability wasn't tested in HSE06.", "The remaining notes are on the crystal's structure and ground state.", "In our tests on five chlorides and bromides, the gap in r²SCAN with a U was up to 1.5 eV too narrow. We have tested no fluoride, whose gap may be several eV too narrow.", "r²SCAN+U can choose the wrong magnetic order, or give one to a crystal that really has none.", "With a U, an order of the d orbitals can distort a crystal far more than it really does."], "structure": {"cell": {"a": 8.54, "b": 5.04, "c": 5.253, "beta": 121.89}, "sites": [["Co", "4c", 0.25, 0.25, 0], ["F", "4e", 0, 0.6311, 0.25], ["F", "8f", 0.1917, 0.0623, 0.243]], "relaxed_in": "r²SCAN+U (U = 2.3 eV on Co)", "starting_structure": "a measured one from the Crystallography Open Database"}, "values": {"electronic_permittivity": 2.94, "refractive_index": 1.71, "principal_refractive_indices": [1.689, 1.694, 1.756], "birefringence": 0.067, "reflectance_below_the_gap": 0.069, "electronic_polarisability_Å3_per_formula_unit": 4.49, "electronic_permittivity_tensor": [[2.92, 0, -0.1], [0, 2.87, 0], [-0.1, 0, 3.02]], "born_charges_e": [{"site": "Co", "mean": 3.82, "tensor": [[3.79, -0.4, -0.21], [0.65, 3.71, -0.14], [-0.19, -0.14, 3.97]]}, {"site": "F1", "mean": -1.24, "tensor": [[-1.74, 0, -0.84], [0, -0.68, 0], [-0.84, 0, -1.28]]}, {"site": "F2", "mean": -1.29, "tensor": [[-1.02, -0.5, 0.53], [-0.52, -1.51, 0.78], [0.52, 0.78, -1.35]]}]}, "measured": ["Measured on CoF3 (R-3c): refractive index 1.703 (at 589 nm, middle principal value).", "Measured on CoF3 (R-3c): refractive index 1.726 (at 589 nm, greatest principal value).", "Measured on CoF3 (R-3c): refractive index 1.703 (at 589 nm, in the basal plane)."], "ground_state": {"method": "r²SCAN+U", "program": "dft", "energy_above_hull_meV_per_atom": 0, "magnetic_order": "antiferromagnetic"}, "notes_on_the_results": {"notes": ["The remaining notes are on the crystal's structure and ground state.", "The crystal's relaxation began in space group R-3c with 8 atoms in the primitive cell, and didn't keep that symmetry."]}, "run_times": {"this_property": ["HSE06 single point (8 atoms, 48 k-points, spin-polarised): 4.5 min on 16 vCPUs (AMD EPYC).", "HSE06 DFPT permittivity and Born charges with their ground state (8 atoms, 48 k-points, 192-point k-mesh for the field's response in a reduced basis, 3×3×3 k-mesh for the exact exchange in that response, spin-polarised): 27 min on 32 vCPUs (AMD EPYC).", "Together these used 16 vCPU-hours."]}}